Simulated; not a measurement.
{"material": "amorphous SiO₂/largely crystalline HfO₂ with an oxide layer of 50% Al and 50% Be, at 3.6×10¹⁴ cations/cm²", "family": "thinner and thicker dipole layers between amorphous silica and largely crystalline hafnia", "design": {"dopant": "Be", "codopant": "Al", "share": 50, "cations": 4}, "added_cations_1e14_per_cm2": {"Al": 1.81, "Be": 1.81}, "method": "Learned potentials made this structure. NEP89 quenched the two films, and PET-MAD relaxed them, and then, with every mass set to 25 u, melted the middle of the stack at 5000 K, held it at 3200 K for 4.5 ps, cooled it to 1400 K in 9 ps and then to 100 K, and relaxed it. r²SCAN at 500 eV (PAW, Γ point, dipole correction) then relaxed it for up to 12 steps, towards 0.12 eV/Å. Atoms tagged 0 stayed where the potentials put them, and those tagged 2 moved as one body. The undoped stacks' and crystalline oxides' values were calculated beforehand in the DFT code, with the same PAW files. A threshold shift is the vacuum step of a blank, which is the same stack with a layer of HfO₂, less this stack's. The blank's layer has as many cations as this one. What HSE06 adds to the blank is taken from a blank with eight. No cell was tested for whether bonds still join the silica to the hafnia.", "check_against_measurements": "At this dose the method failed its check. With La, Al and Y, mean shifts from the blank were 0.165 V off, where predicting no shift gives 0.166, though the three came out in the measured order. From the stack with no layer, which wasn't the check's zero, they were 0.05 V off. The measured values were interpolated or scaled from other doses, and the other elements and quantities are unchecked at this one. Measured with Al alone, in other stacks: +40 mV for each 10¹⁴/cm² (Suarez-Segovia et al., IEEE Electron Device Letters), and +0.12 V for 0.56 nm of its oxide (Zheng et al., IEEE Transactions on Electron Devices, 2022). No measured shift was compared for Be.", "limits": "There is no silicon channel, gate metal or fixed charge, and the layer was put at the interface by hand. The potentials have no explicit long-range electrostatics. PET-MAD's energies favour large dipoles more than r²SCAN's do, so it probably exaggerates differences between layers. The slab's free faces can set its gap. The melt's height is fixed by an assumed volume for each oxide, which the added thickness mostly repeats.", "note": "This is one small glass. Its step scatters from glass to glass by 0.6 to 1.2 V, depending on the layer, so only the mean of many is a prediction. A state's shares are as the DFT code divides it among the atoms, and another division would give other shares.", "zero_of_the_shifts": "The blank only adds HfO₂ to HfO₂, which should shift nothing, yet its vacuum step lies 0.21 ± 0.05 V from that of the stack with no layer, for an unknown cause. So the zero of these shifts is unsure by about that much, and those from the blank were mostly more negative than the measured ones.", "threshold_shift_of_all_cells_V": {"mean": 0.135, "standard_error": 0.071, "cells": 126, "mean_from_the_stack_with_no_layer": 0.341}, "r2SCAN": {"vacuum_step_hafnia_less_silica_eV": -0.609, "slab_gap_eV": 4.244, "highest_filled_state_shares": {"Si": 0.0, "O": 0.93, "Hf": 0.04, "Al": 0.0, "Be": 0.03}, "lowest_empty_state_shares": {"Si": 0.39, "O": 0.59, "Hf": 0.01, "Al": 0.0, "Be": 0.01}, "threshold_shift_V": -0.572, "largest_force_left_eV_per_angstrom": 0.105, "dopants": {"Al": {"effective_coordination_number": 4.43, "oxygen_bond_angstrom": 1.831, "share_of_its_oxygens_on_Si": 0.5, "share_of_its_oxygens_on_Hf": 0.62}, "Be": {"effective_coordination_number": 2.91, "oxygen_bond_angstrom": 1.53, "share_of_its_oxygens_on_Si": 0.4, "share_of_its_oxygens_on_Hf": 0.6}}, "Si_O_Si_bridges": 43, "oxygens_on_one_Si": 9, "O_O_bonds": 0}, "structure_from_the_learned_potentials": {"cell_angstrom": [10.5, 10.5, 28.0], "elements": "Si Si O O O Si O Si Si O O Si O O Si O O O O O O Si O O Si Si Si Si O O O Si O O O O Si O Si O O O O O Si O O O Si O O Si O Si O O Si O O O Si O Si O O O O O Si O Si O O O O Hf O Hf O Hf O O Hf O Hf Hf O O Hf O O O Hf O Hf O Hf O O O Hf O Hf O Hf Hf O Hf O O O O O O O O O O O O Hf O O O O Hf Hf O O Hf O O O Hf Hf Hf O Hf O O Hf O O O O O Al Be O Al O O Be", "tags": "011011000100011110110110101111011001110111111100100100111010000011000100212111112222122221121212211111221112212111212121221212121222212221112211111111111", "positions_angstrom": [[5.265, 9.789, 6.551], [7.608, 5.73, 9.652], [0.986, 6.086, 14.006], [4.364, 3.748, 6.956], [8.662, 5.069, 10.732], [3.38, 4.256, 14.111], [2.082, 4.79, 7.607], [4.171, 7.804, 8.564], [0.012, 1.104, 7.278], [3.595, 9.442, 12.219], [4.382, 6.175, 8.284], [0.307, 8.926, 6.286], [2.952, 1.602, 7.761], [8.22, 1.542, 12.809], [9.283, 8.474, 11.664], [8.213, 5.198, 16.522], [7.194, 6.19, 13.524], [5.263, 8.869, 7.929], [9.954, 2.874, 11.228], [9.984, 9.871, 12.106], [6.665, 4.502, 9.077], [3.809, 7.934, 11.707], [1.795, 2.933, 9.496], [0.81, 10.486, 6.39], [0.51, 10.162, 13.339], [8.231, 9.89, 6.523], [1.077, 6.39, 12.442], [6.736, 7.095, 12.286], [3.198, 3.981, 12.478], [1.71, 0.584, 12.743], [0.596, 0.721, 8.776], [4.696, 6.554, 15.415], [7.264, 2.482, 16.873], [3.448, 6.298, 5.915], [4.139, 8.991, 5.625], [7.769, 8.385, 12.208], [3.056, 0.397, 11.862], [7.575, 2.235, 10.216], [2.056, 1.378, 9.094], [2.468, 7.068, 11.963], [9.328, 8.336, 10.066], [0.962, 8.889, 14.205], [6.745, 6.602, 10.69], [4.848, 3.363, 14.063], [10.136, 4.419, 10.667], [4.202, 1.474, 12.213], [1.498, 8.148, 5.495], [10.365, 4.466, 9.083], [8.55, 2.184, 11.457], [6.758, 9.815, 5.865], [2.825, 8.132, 7.706], [6.247, 3.179, 9.903], [8.307, 6.558, 8.376], [2.994, 7.885, 6.098], [4.034, 8.033, 10.115], [2.75, 0.538, 10.266], [4.534, 3.027, 12.473], [8.932, 0.849, 6.915], [10.254, 7.322, 12.214], [9.318, 9.075, 5.597], [3.603, 5.219, 7.176], [0.397, 2.699, 7.168], [4.455, 2.186, 7.563], [5.073, 0.924, 6.726], [5.631, 3.49, 11.363], [0.795, 5.1, 11.499], [5.297, 2.321, 8.962], [10.45, 8.149, 7.705], [1.056, 3.74, 8.276], [5.149, 7.429, 12.425], [9.045, 8.014, 8.534], [8.076, 9.159, 7.956], [2.151, 5.739, 22.445], [3.856, 9.784, 16.915], [9.147, 5.738, 22.441], [9.08, 8.607, 17.105], [5.562, 7.904, 15.175], [3.86, 5.998, 18.424], [0.491, 1.97, 16.621], [7.37, 0.933, 18.351], [9.14, 2.929, 22.501], [2.146, 0.488, 22.451], [0.398, 1.78, 22.079], [0.402, 0.526, 20.495], [9.182, 3.41, 16.766], [9.153, 9.618, 20.981], [9.152, 0.49, 22.453], [0.397, 3.253, 20.693], [3.899, 7.028, 22.077], [5.58, 1.96, 18.626], [5.534, 7.206, 18.52], [5.648, 8.178, 22.504], [7.467, 5.97, 18.343], [5.644, 0.488, 22.437], [2.165, 8.618, 17.229], [7.406, 0.521, 20.495], [2.15, 4.366, 20.974], [9.106, 4.67, 18.859], [2.106, 4.636, 18.868], [5.648, 9.955, 18.826], [5.471, 3.374, 17.062], [7.408, 9.981, 16.895], [9.144, 4.364, 20.975], [7.385, 5.775, 20.495], [0.389, 5.931, 18.37], [3.893, 0.79, 18.355], [2.293, 3.571, 15.023], [5.642, 4.368, 20.978], [2.151, 2.93, 22.502], [7.364, 7.48, 16.929], [2.149, 8.18, 22.503], [9.103, 2.99, 14.905], [2.124, 1.886, 18.573], [3.767, 4.603, 17.011], [7.403, 8.499, 20.692], [9.179, 1.937, 18.407], [5.644, 5.736, 22.456], [9.212, 9.891, 18.807], [3.887, 0.519, 20.49], [3.924, 2.101, 16.765], [5.65, 9.61, 20.974], [5.641, 2.928, 22.502], [9.231, 7.199, 18.531], [3.9, 8.495, 20.684], [0.402, 9.987, 16.755], [3.894, 1.779, 22.071], [2.132, 3.347, 17.036], [3.896, 3.243, 20.676], [5.774, 4.633, 18.714], [7.398, 7.028, 22.079], [0.402, 8.499, 20.682], [0.403, 5.776, 20.49], [7.391, 3.248, 20.682], [0.361, 0.806, 18.435], [0.402, 7.032, 22.073], [2.15, 9.616, 20.976], [3.903, 5.772, 20.493], [5.691, 8.711, 17.138], [3.738, 5.825, 14.352], [0.564, 7.419, 16.63], [7.394, 1.782, 22.073], [9.154, 8.178, 22.505], [8.99, 7.62, 15.15], [2.075, 9.852, 18.822], [2.147, 7.182, 18.626], [5.859, 5.507, 15.92], [0.2, 7.387, 14.842], [9.122, 1.801, 14.068], [0.445, 4.561, 16.927], [7.504, 6.425, 15.292], [10.207, 0.664, 14.372], [3.689, 7.189, 16.619], [0.292, 0.73, 15.785]]}, "structure_after_r2SCAN": {"cell_angstrom": [10.5, 10.5, 28.0], "elements": "Si Si O O O Si O Si Si O O Si O O Si O O O O O O Si O O Si Si Si Si O O O Si O O O O Si O Si O O O O O Si O O O Si O O Si O Si O O Si O O O Si O Si O O O O O Si O Si O O O O Hf O Hf O Hf O O Hf O Hf Hf O O Hf O O O Hf O Hf O Hf O O O Hf O Hf O Hf Hf O Hf O O O O O O O O O O O O Hf O O O O Hf Hf O O Hf O O O Hf Hf Hf O Hf O O Hf O O O O O Al Be O Al O O Be", "tags": "011011000100011110110110101111011001110111111100100100111010000011000100212111112222122221121212211111221112212111212121221212121222212221112211111111111", "positions_angstrom": [[5.265, 9.789, 6.551], [7.582, 5.749, 9.649], [0.938, 6.29, 14.017], [4.364, 3.748, 6.956], [8.639, 5.107, 10.73], [3.392, 4.526, 14.082], [2.082, 4.79, 7.607], [4.171, 7.804, 8.564], [0.012, 1.104, 7.278], [3.606, 9.567, 12.223], [4.382, 6.175, 8.284], [0.307, 8.926, 6.286], [2.952, 1.602, 7.761], [8.132, 1.778, 12.878], [9.215, 8.616, 11.638], [8.203, 5.531, 16.494], [7.19, 6.393, 13.512], [5.263, 8.869, 7.929], [9.946, 2.956, 11.263], [9.858, 10.045, 12.093], [6.665, 4.502, 9.077], [3.758, 8.051, 11.696], [1.796, 2.934, 9.493], [0.81, 10.486, 6.39], [0.417, 10.364, 13.303], [8.231, 9.89, 6.523], [1.0, 6.555, 12.447], [6.692, 7.219, 12.239], [3.19, 4.21, 12.454], [1.636, 0.709, 12.652], [0.596, 0.721, 8.776], [4.669, 6.872, 15.386], [7.255, 2.823, 16.846], [3.448, 6.298, 5.915], [4.139, 8.991, 5.625], [7.677, 8.538, 12.104], [3.03, 0.509, 11.867], [7.559, 2.277, 10.248], [2.056, 1.378, 9.094], [2.383, 7.245, 11.958], [9.334, 8.397, 10.051], [0.894, 9.109, 14.17], [6.723, 6.65, 10.665], [4.832, 3.594, 14.04], [10.126, 4.492, 10.67], [4.098, 1.642, 12.267], [1.498, 8.148, 5.495], [10.365, 4.466, 9.083], [8.524, 2.302, 11.495], [6.758, 9.815, 5.865], [2.825, 8.132, 7.706], [6.224, 3.196, 9.91], [8.307, 6.558, 8.376], [2.994, 7.885, 6.098], [3.985, 8.089, 10.099], [2.789, 0.575, 10.257], [4.478, 3.193, 12.479], [8.932, 0.849, 6.915], [10.177, 7.485, 12.239], [9.318, 9.075, 5.597], [3.603, 5.219, 7.176], [0.397, 2.699, 7.168], [4.455, 2.186, 7.563], [5.073, 0.924, 6.726], [5.583, 3.559, 11.341], [0.735, 5.261, 11.494], [5.297, 2.321, 8.962], [10.45, 8.149, 7.705], [1.056, 3.74, 8.276], [5.103, 7.513, 12.376], [9.045, 8.014, 8.534], [8.076, 9.159, 7.956], [2.144, 6.133, 22.413], [3.846, 10.105, 16.897], [9.14, 6.133, 22.41], [9.065, 8.953, 17.072], [5.536, 8.218, 15.129], [3.845, 6.358, 18.388], [0.513, 2.285, 16.566], [7.37, 1.294, 18.323], [9.133, 3.324, 22.469], [2.139, 0.882, 22.419], [0.391, 2.174, 22.047], [0.395, 0.921, 20.464], [9.179, 3.737, 16.717], [9.147, 10.012, 20.95], [9.145, 0.884, 22.421], [0.39, 3.647, 20.661], [3.892, 7.423, 22.046], [5.571, 2.327, 18.62], [5.497, 7.591, 18.459], [5.642, 8.573, 22.473], [7.465, 6.327, 18.311], [5.638, 0.882, 22.406], [2.152, 8.956, 17.202], [7.4, 0.916, 20.463], [2.143, 4.76, 20.942], [9.101, 5.051, 18.831], [2.098, 5.013, 18.826], [5.655, 10.329, 18.777], [5.467, 3.712, 17.068], [7.414, 10.336, 16.855], [9.138, 4.758, 20.944], [7.378, 6.169, 20.463], [0.376, 6.282, 18.34], [3.884, 1.137, 18.326], [2.297, 3.875, 15.006], [5.635, 4.762, 20.946], [2.144, 3.325, 22.47], [7.352, 7.829, 16.892], [2.142, 8.575, 22.472], [9.117, 3.283, 14.866], [2.116, 2.254, 18.56], [3.767, 4.933, 16.996], [7.397, 8.893, 20.661], [9.188, 2.303, 18.363], [5.637, 6.131, 22.424], [9.203, 10.261, 18.762], [3.88, 0.914, 20.458], [3.926, 2.433, 16.75], [5.643, 10.004, 20.942], [5.635, 3.323, 22.47], [9.219, 7.57, 18.496], [3.893, 8.889, 20.653], [0.4, 10.306, 16.706], [3.887, 2.173, 22.039], [2.126, 3.692, 17.019], [3.889, 3.637, 20.645], [5.768, 5.013, 18.692], [7.391, 7.422, 22.048], [0.395, 8.893, 20.651], [0.397, 6.17, 20.458], [7.385, 3.643, 20.651], [0.364, 1.155, 18.398], [0.395, 7.426, 22.041], [2.144, 10.011, 20.944], [3.896, 6.166, 20.462], [5.7, 9.081, 17.087], [3.758, 6.091, 14.31], [0.553, 7.725, 16.613], [7.388, 2.176, 22.042], [9.147, 8.573, 22.473], [8.969, 7.901, 15.116], [2.066, 10.222, 18.78], [2.142, 7.557, 18.614], [5.842, 5.847, 15.916], [0.171, 7.614, 14.842], [9.089, 2.058, 14.079], [0.43, 4.892, 16.91], [7.481, 6.738, 15.267], [10.182, 0.923, 14.333], [3.625, 7.491, 16.552], [0.301, 1.042, 15.74]]}, "run_times": ["melt and quench of 2 cells with the learned potential PET-MAD, 64 runs (153 atoms): 2,022 to 5,559 s each on 4 vCPUs (AMD EPYC, Intel Xeon).", "r²SCAN relaxation, 128 runs (153 atoms): 87 to 717 s each on 16 vCPUs (AMD EPYC, Intel Xeon).", "HSE06 single point, 4 runs (153 atoms): 352 to 826 s each on 16 vCPUs (AMD EPYC, Intel Xeon)."]}